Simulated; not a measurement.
{"formula": "RbH5", "space_group": "C2/m", "property": "relaxed structure and formation energy", "method": {"name": "r²SCAN", "program": "dft", "known_error": "On compounds other than oxides and halides in our tests, it missed measured formation enthalpies by 0.06 eV per atom and volumes by 1.6% on average. Its competing phases and elements may have used any of our builds. Put on one zero, their energies agreed within 0.13 meV per atom in nine of ten, but about one magnetic run in fifty ended in another state."}, "notes": ["The hull is built from a list of measured and predicted phases of these elements, in the same method. Most of those were relaxed by a learned potential and then loosely by DFT, which in a few left the potential's cell as it was.", "The formation energy leaves out zero-point energy, which matters with so much hydrogen.", "A label such as H1 counts that element's sites, in the structure's order.", "The formation energy is relative to bcc Rb and H₂ molecules.", "Our list of phases has no other structure of this formula, so none was compared.", "The gap in r²SCAN is typically 20 to 30% too narrow, by our tests."], "values": {"formation_energy_eV_per_atom": -0.029, "energy_above_hull_meV_per_atom": 57, "cohesive_energy_eV_per_atom": 2.1, "band_gap_eV": 2.71, "gap_is_direct": false, "least_direct_gap_eV": 3.06, "density_g_per_cm3": 1.95, "volume_Å3_per_atom": 12.84, "magnetic_order": "none", "dimensions_of_bonding": 3, "is_polar": false, "nearest_neighbours_Å": {"H–H": 0.77, "Rb–H": 2.76}, "neighbours": {"Rb": "16 H at 2.76 to 3.12 Å", "H1": "2 H at 1.91 Å (180° apart) and 2 Rb at 3.12 Å", "H2": "1 H at 0.77 Å and 4 Rb (2 at 2.90, 1 at 2.93 and 1 at 3.02 Å)", "H3": "1 H at 0.77 Å and 3 Rb (1 at 2.76 and 2 at 2.83 Å)"}, "lowest_mixture_of_other_formulas": [{"formula": "H2", "share_of_atoms": 0.667}, {"formula": "RbH", "space_group": "Fm-3m", "share_of_atoms": 0.333, "formation_energy_eV_per_atom": -0.257, "structure_is_from": "the Materials Project"}], "energy_above_that_mixture_meV_per_atom": 57}, "structure": {"cell": {"a": 7.776, "b": 5.054, "c": 4.887, "beta": 126.65}, "sites": [["Rb", "2a", 0, 0, 0], ["H", "2d", 0, 0.5, 0.5], ["H", "4i", 0.2726, 0, 0.7471], ["H", "4i", 0.3423, 0, 0.684]], "relaxed_in": "r²SCAN", "before_relaxation": {"source": "a calculated one from the Alexandria database", "space_group": "C2/m", "cell": {"a": 7.781, "b": 5.224, "c": 5.049, "beta": 127.79}, "sites": [["Rb", "2a", 0, 0, 0], ["H", "2d", 0, 0.5, 0.5], ["H", "4i", 0.275, 0, 0.7451], ["H", "4i", 0.3459, 0, 0.6849]]}}, "notes_on_the_results": {"notes": ["DFT reaches this structure both by itself and after a learned potential has taken the relaxation's first steps. No distortion of lower symmetry was looked for, except any that an order of spins or orbitals brings, so the crystal may be unstable against one.", "No moments survive from a start with parallel spins.", "The band gap is indirect, from Γ to the zone-boundary point k = (0.5, 0.5, 0). The least direct gap lies at the zone-boundary point k = (0.5, 0.5, 0). Here k is in the reciprocal axes of the conventional cell."]}, "run_times": {"relaxation_and_ground_state": ["The learned potential PET-MAD, first guess at the structure, which DFT may not use (6 atoms): 13 s on 4 vCPUs (Intel Xeon).", "r²SCAN single point, 2 runs (6 atoms, 5×5×5 k-mesh, spin-polarised): 5 to 7 s each on 4 vCPUs (Intel Xeon).", "r²SCAN relaxation, 3 runs (6 atoms): from 6 s (72 k-points, 6 steps) to 10 s (80 k-points, 7 steps) on 4 vCPUs (Intel Xeon), summing to 26 s.", "r²SCAN relaxation (6 atoms, 8×8×8 k-mesh, 2 steps): 3 s on 16 vCPUs (Intel Xeon).", "r²SCAN single point with band energies, 3 runs (6 atoms, 5×5×5 k-mesh): from 6 s (bands at 239 k-points) to 6 s (bands at 30 k-points) on 4 vCPUs (Intel Xeon), summing to 18 s.", "Together these used 5.4 vCPU-minutes."]}}